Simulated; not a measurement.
{"formula": "CdZn7Se8", "space_group": "F-43m", "property": "electronic permittivity and Born charges", "method": {"name": "HSE06 perturbation theory, with the ions held, on the structure from r²SCAN", "program": "dft", "known_error": "In our tests of HSE06 on 19 crystals without moments, the electronic permittivity was typically 2% from the measured one, and at worst 35% too low."}, "notes": ["Those differ slightly, which adds to the error of any difference between the runs, and can by itself fail a check.", "The indices and the reflectance, at normal incidence, hold well below the gap and above the vibrations, and the polarisability is by Clausius and Mossotti's relation.", "Tensors have x along a and y in the plane of a and b, and a Born tensor is that of the atom at its site's listed position, with a row for each direction of the field. An element's sites are numbered in the structure's order.", "The structure's stability wasn't tested in HSE06.", "The remaining notes are on the crystal's structure and ground state.", "The gap in r²SCAN is typically 20 to 30% too narrow, by our tests."], "structure": {"cell": {"a": 11.452}, "sites": [["Cd", "4a", 0, 0, 0], ["Zn", "4b", 0.5, 0.5, 0.5], ["Zn", "24g", 0.0007, 0.25, 0.25], ["Se", "16e", 0.3749, 0.3749, 0.3749], ["Se", "16e", 0.8692, 0.8692, 0.8692]], "relaxed_in": "r²SCAN", "starting_structure": "an ordered model of a disordered alloy, made by putting other elements into a structure from the Materials Project or the Crystallography Open Database and relaxing it with the learned potential PET-OMat"}, "values": {"electronic_permittivity": 6.07, "refractive_index": 2.46, "principal_refractive_indices": [2.465, 2.465, 2.465], "birefringence": 0.0, "reflectance_below_the_gap": 0.179, "electronic_polarisability_Å3_per_formula_unit": 56.3, "electronic_permittivity_tensor": [[6.07, 0, 0], [0, 6.07, 0], [0, 0, 6.07]], "born_charges_e": [{"site": "Cd", "mean": 2.08}, {"site": "Zn1", "mean": 2.11}, {"site": "Zn2", "mean": 2.07, "tensor": [[2.17, 0, 0], [0, 2.02, -0.05], [0, -0.05, 2.02]]}, {"site": "Se1", "mean": -2.08, "tensor": [[-2.08, -0.01, -0.01], [-0.01, -2.08, -0.01], [-0.01, -0.01, -2.08]]}, {"site": "Se2", "mean": -2.07, "tensor": [[-2.07, 0.07, 0.07], [0.07, -2.07, 0.07], [0.07, 0.07, -2.07]]}]}, "ground_state": {"method": "r²SCAN", "program": "dft", "energy_above_hull_meV_per_atom": 12, "magnetic_order": "none"}, "run_times": {"this_property": ["HSE06 single point (16 atoms, 16 k-points): 22 s on 16 vCPUs (AMD EPYC).", "HSE06 DFPT permittivity and Born charges with their ground state, 2 runs (16 atoms, 2×2×2 k-mesh for the exact exchange in that response): 13 min (4×4×4 k-mesh, 8×8×8 k-mesh for the field's response in a reduced basis) and 18 min (16 k-points, 16-point k-mesh for the field's response in a reduced basis) on 32 vCPUs (AMD EPYC).", "r²SCAN DFPT permittivity and Born charges with their ground state (16 atoms, 16 k-points): 2.0 min on 4 vCPUs (AMD EPYC).", "r²SCAN DFPT permittivity and Born charges with their ground state (16 atoms, 4×4×4 k-mesh, 4×4×4 k-mesh for the density and further k-points of its own for the field's response): 30 s on 16 vCPUs (AMD EPYC).", "Together these used 17 vCPU-hours."]}}